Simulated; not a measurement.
{"property": "the formation energy and dipole of a step, from a vicinal face", "crystal": "hcp Ti", "terrace": "(0001)", "step": "the open step along [1-100]", "vicinal_face": "(11-27)", "PBEsol_sizes_ang": {"terraces' width": 5.07, "step's period": 5.02, "step's height": 2.3}, "series": ["The open step along [1-100] on Ti(0001), by the terraces' width", "The open step along [1-100] between (0001) terraces, on the (11-27) faces of hcp crystals, by the crystal"], "method": "Plane-wave PAW DFT in VASP 6.6.1, in r²SCAN+rVV10, PBEsol, RPBE and LDA, with the dataset Ti_pv (made for PBE), a cutoff of 400 eV and 0.3 eV of first-order Methfessel–Paxton smearing, from which the energies are extrapolated to none. In rVV10, b is 11.95. PBEsol relaxed the atoms, keeping their symmetry, until no force passed 0.007 eV/Å, with rough real-space projectors and 16 k-points in the whole zone. Each method's energy is a single point on that structure, stretched to the method's own bulk lattice, on 75 k-points in PBEsol and as dense a mesh in the others. Each slab's energy includes a small correction for the truncation of its Ewald sum. The runs have no spin. There is no spin–orbit, zero-point or thermal term. No reconstruction was tried, though some real faces and edges have one.", "definitions": "A vicinal face is a regular staircase of terraces and steps, each one layer high. The step's energy is the face's energy less that of its terraces, for each period or length of step, so it includes the steps' interaction at this spacing. The terraces' part is read from a straight line through the energies of relaxed flat slabs of 3 to 11 layers, whose single points have 1444 k-points, at as many Ti atoms for the area projected on the terrace. That fit, and the mean that gives the terrace's work function, weight the thicker slabs more. The crystal's two sorts of layer take turns, so the values are means over the two steps of a cell. The dipole is the fall in the work function from the flat terrace's, times the face's area for each period of step and the vacuum's permittivity, and is positive with its positive end outward. Each slab was cut from the bulk crystal with a centre of inversion, so that its two faces are alike, and no atom is held. Lengths are in Å, and atoms are listed from the outermost in. Neighbours are those within 3.41 Å as cut. An atom's move and the mean change in its distances to them are from the slab as cut. Its d centre is the mean energy of its filled d states, relative to the Fermi level.", "known_errors": "This method missed our check against 13 measured step energies, some of which are free energies at high temperature. r²SCAN+rVV10's median error was 17% (PBEsol 11%, LDA 14%, RPBE 41%), within our mark of 20%, but only 61% of clearly different pairs came in the right order, where we asked for 80%. Its eight values on Cu, Ag, Pt and Pb were all within 20%, and two on TiN(100) within 31%. On Nb(110) it was five times the measured value, whose surface probably held oxygen. Its dipoles were 28% under the measured one on Cu(111), and 76% under on Pt(111). In PBEsol tests, steps' energies on Cu(111), Cu(100), Ru(0001), Mo(110) and Ir(111) stayed within ±1.5% in slabs 16 to 24 Å thick. Al's were up to 17% higher at 18 Å than at 24 Å with a denser k-mesh and wider smearing, and their dipoles were up to 3.5 times as large, or of the other sign. From 24 to 36 Å, four of Al's then stayed within ±3%, though their dipoles still moved by 10 to 28%. One on Ir(110) varied by ±9% from 18 to 30 Å, one on Pb(100) by ±10% from 18 to 24 Å, and one on Pb(111) by ±13% from 18 to 36 Å. On wide terraces of Cu and Ag, a k-mesh 1.7 times as dense each way moved them by 1 to 3%. Relaxing in each method moved those on Cu, Ru, Mo and TiN(100) by at most 0.5%. None of 13 steps found a lower structure when shaken in a cell twice as long.", "step_energy_meV_per_period": {"r²SCAN+rVV10": 538, "PBEsol": 560, "RPBE": 494, "LDA": 577}, "step_energy_meV_per_ang": {"r²SCAN+rVV10": 106.1, "PBEsol": 111.5, "RPBE": 96.2, "LDA": 116.3}, "changes_in_PBEsol's_energy_per_period_in_numerical_checks": {"a slab about 13 Å thick in place of 18": "+12 meV (2%)", "a k-mesh about 1.25 times as coarse each way": "+0 meV (0%)", "the two flat slabs of the nearest thicknesses in place of the line through all": "+1 meV (0%)"}, "vicinal_face's_surface_energy_J_per_m2": {"r²SCAN+rVV10": 2.494, "PBEsol": 2.293, "RPBE": 1.951, "LDA": 2.379}, "vicinal_face's_work_function_eV": {"r²SCAN+rVV10": 3.65, "PBEsol": 3.61, "RPBE": 3.4, "LDA": 3.8}, "step_dipole_debye_per_period": {"PBEsol": 0.672, "RPBE": 0.677, "LDA": 0.63}, "change_in_PBEsol's_dipole_on_the_thinner_slab": "+0.019 debye (3%)", "in_PBEsol": {"missing_neighbours_per_period_beyond_the_terraces'": 4.0, "estimate_from_the_terrace's_energy_and_square_roots_of_neighbour_counts_meV_per_period": 1499, "fall_in_the_step's_energy_by_relaxation_meV_per_period": 46, "slab": {"face": "(11-27)", "atoms": {"Ti": 54}, "thickness_in_the_terrace's_layers": 7.7, "cell_ang": [[5.022, 0.0, 0.0], [2.511, 11.139, 0.0], [0.0, 0.0, 27.8]], "upper_face's_atoms_that_lack_neighbours": ["Ti at 5.54 3.61 21.47; 6 neighbours; moved by +0.09 +0.03 -0.35; bonds -4.0%; d centre -0.86 eV", "Ti at 4.75 8.68 21.35; 6 neighbours; moved by +0.14 +0.19 -0.17; bonds -2.1%; d centre -0.87 eV", "Ti at 2.99 2.32 21.13; 8 neighbours; moved by +0.06 +0.06 -0.09; bonds -2.0%; d centre -0.98 eV", "Ti at 2.13 7.19 20.87; 8 neighbours; moved by +0.03 +0.03 -0.05; bonds -1.4%; d centre -1.03 eV", "Ti at 0.44 0.97 20.70; 9 neighbours; moved by +0.02 +0.04 +0.08; bonds -0.3%; d centre -1.02 eV", "Ti at 4.66 6.01 20.27; 10 neighbours; moved by +0.05 +0.16 -0.05; bonds -0.4%; d centre -1.15 eV", "Ti at 5.38 10.83 19.80; 10 neighbours; moved by -0.06 +0.08 -0.22; bonds -1.2%; d centre -1.11 eV", "Ti at 2.23 4.61 19.79; 11 neighbours; moved by +0.14 +0.09 +0.06; bonds -0.6%; d centre -1.21 eV", "Ti at 2.98 9.40 19.48; 11 neighbours; moved by +0.05 -0.03 +0.05; bonds -0.3%; d centre -1.19 eV"]}}, "terrace's_surface_energy_J_per_m2": {"r²SCAN+rVV10": 2.404, "PBEsol": 2.164, "RPBE": 1.844, "LDA": 2.24}, "terrace's_work_function_eV": {"PBEsol": 4.52, "RPBE": 4.27, "LDA": 4.66}, "bulk_lattices_ang": {"r²SCAN+rVV10": {"a": 2.929, "c": 4.629}, "PBEsol": {"a": 2.9, "c": 4.59}, "RPBE": {"a": 2.965, "c": 4.694}, "LDA": {"a": 2.864, "c": 4.539}}, "failures": ["There is no result for the trial with spin. Its self-consistent calculation in r²SCAN+rVV10 didn't converge."], "run_times": ["r²SCAN+rVV10 fit of a bulk lattice, in VASP (2 atoms): 1,013 s on 16 vCPUs (AMD EPYC).", "PBEsol fit of a bulk lattice, in VASP (2 atoms): 333 s on 16 vCPUs (AMD EPYC).", "RPBE fit of a bulk lattice, in VASP (2 atoms): 161 s on 16 vCPUs (AMD EPYC).", "LDA fit of a bulk lattice, in VASP (2 atoms): 251 s on 16 vCPUs (AMD EPYC).", "PBEsol relaxation of a slab, in VASP, which ended unfinished (54 atoms): 7,215 s on 32 vCPUs (AMD EPYC).", "PBEsol relaxation of a slab, in VASP, 2 runs (40 to 54 atoms): 1,666 to 4,215 s each on 32 vCPUs (AMD EPYC, Intel Xeon).", "r²SCAN+rVV10 single point of a slab, in VASP (54 atoms): 7,547 s on 32 vCPUs (AMD EPYC).", "PBEsol relaxation of a slab, in VASP, 9 runs (3 to 11 atoms): 34 to 624 s each on 16 vCPUs (AMD EPYC, Intel Xeon).", "r²SCAN+rVV10 single point of a slab, in VASP, 9 runs (3 to 11 atoms): 139 to 1,280 s each on 16 vCPUs (AMD EPYC, Intel Xeon).", "PBEsol single point of a slab, in VASP, 3 runs (40 to 54 atoms): 1,834 to 4,569 s each on 32 vCPUs (AMD EPYC, Intel Xeon).", "PBEsol single point of a slab, in VASP, 9 runs (3 to 11 atoms): 32 to 326 s each on 16 vCPUs (AMD EPYC).", "RPBE single point of a slab, in VASP (54 atoms): 2,754 s on 32 vCPUs (AMD EPYC).", "RPBE single point of a slab, in VASP, 9 runs (3 to 11 atoms): 46 to 344 s each on 16 vCPUs (AMD EPYC, Intel Xeon).", "LDA single point of a slab, in VASP (54 atoms): 3,808 s on 32 vCPUs (AMD EPYC).", "LDA single point of a slab, in VASP, 9 runs (3 to 11 atoms): 37 to 457 s each on 16 vCPUs (AMD EPYC).", "single point of a slab in VASP, with no result: 6,466 s on 32 vCPUs (AMD EPYC)."]}